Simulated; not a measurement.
{"formula": "AgGeH2F8", "space_group": "P-1", "property": "refractive index and optical absorption", "method": {"name": "r²SCAN+rVV10 by independent particles, moved to HSE06's gap, without excitons, local fields, phonons or spin–orbit coupling", "program": "dft", "known_error": "We have no test on magnets, and in our tests on 54 other crystals with direct gaps over 1.2 eV, it missed the refractive index measured below the gap by 3% on average."}, "notes": ["The onsets share the error of HSE06's gap. We have no test on such magnets, and in our tests on 44 magnetic insulators of 3d metals HSE06 missed the measured gap by 0.7 eV on average.", "The remaining notes are on the crystal's structure and ground state.", "Without a U, the gap in r²SCAN+rVV10 of a compound with moments on an open d shell can be several times too narrow.", "r²SCAN+rVV10 can choose the wrong magnetic order, or give one to a crystal that really has none."], "caution": "Some of these results are doubtful; see the notes after them.", "values": {"refractive_index_at_long_wavelengths": 1.52, "electronic_permittivity": 2.32, "refractive_index_at_589_nm": 1.55, "refractive_index_at_589_nm_by_polarisation": {"at 49° from a": 1.44, "at 35° from b": 1.55, "at 28° from c": 1.66}, "birefringence_at_long_wavelengths": 0.187, "birefringence_at_589_nm": 0.223, "abbe_number": 21, "onset_of_direct_absorption_at_1_per_μm_eV": 3.21, "onset_above_band_gap_eV": 0.12, "onset_of_direct_absorption_at_10_per_μm_eV": 3.48, "direct_absorption_at_589_nm_per_μm": 0, "efficiency_of_an_ideal_solar_cell_0.5_μm_thick_by_direct_absorption_percent": 2.0}, "structure": {"cell": {"a": 4.602, "b": 4.772, "c": 6.558, "alpha": 101.03, "beta": 91.57, "gamma": 102.44}, "sites": [["Ag", "1a", 0, 0, 0], ["Ge", "1b", 0, 0, 0.5], ["H", "2i", 0.2709, 0.5369, 0.8261], ["F", "2i", 0.2112, 0.1581, 0.2943], ["F", "2i", 0.2303, 0.7581, 0.501], ["F", "2i", 0.2429, 0.2591, 0.7141], ["F", "2i", 0.3019, 0.707, 0.9473]], "relaxed_in": "r²SCAN+rVV10", "starting_structure": "a calculated one from the Alexandria database"}, "ground_state": {"method": "r²SCAN+rVV10", "program": "dft", "energy_above_hull_meV_per_atom": 60, "magnetic_order": "antiferromagnetic", "kind_of_order_is_decided_in_this_method": false}, "notes_on_the_results": {"notes": ["Every transition is moved up by 1.78 eV, which makes the least direct gap 3.21 eV, as in HSE06. The band gap in HSE06 is 3.09 eV, and without phonons nothing is absorbed between the two.", "The transition across r²SCAN+rVV10's least direct gap is forbidden or nearly so: its Kane energy 2|p|²/m is under 0.01 eV. No transition at that point up to 3.0 eV higher has a mean Kane energy of 1 eV.", "Some polarisation reaches 1 per μm at 3.21 eV, and at 3.48 eV all of them do, a spread of 0.27 eV. The first polarisation lies at 33° from b and the last at 30° from b, 62° apart. In between, the strongest absorption falls back to 0.01 per μm, at 3.34 eV.", "Up to 10 eV, the mean ε₂, smoothed by 0.1 eV, has peaks of 0.51 at 3.5 eV, 1.0 at 4.9 eV and 1.5 at 6.2 eV.", "Sunlight (AM1.5G) offers 1.4 mA/cm² above the band gap of 3.09 eV, of which a film 500 nm thick on a mirror, with no reflection at its front, absorbs 0.8 by direct transitions. With only the radiative loss of a perfect absorber with that gap, a film's efficiency would be 2.0%. That is as uncertain as the absorption near the edge.", "The shift exceeds the gap that it corrects, so the strength of the absorption near the edge is uncertain. Where that absorption is strong, the index is uncertain too, even at long wavelengths. In a magnet one shift for all transitions is crude, and those within an ion's own shell, which colour many such crystals, are missing. Local fields would lower the index and the absorption most for light polarised perpendicular to its chains.", "The remaining notes are on the crystal's structure and ground state.", "The magnetic order is undecided, since the lowest states are too close to rank with confidence.", "The gap depends on the order: in r²SCAN+rVV10 and on the same k-points, another state, with a net moment of 1.0 μB per formula unit, has a gap that is 0.10 eV narrower."]}, "run_times": {"this_property": ["HSE06 single point with band energies (24 atoms, 30 k-points, bands at 6 k-points, spin-polarised): 70 s on 16 vCPUs (Intel Xeon).", "r²SCAN+rVV10 single point with independent-particle optics (24 atoms, 144 k-points, 72-point k-mesh for the optics, 155 bands, k·p interpolation between the k-points, spin-polarised): 72 s on 16 vCPUs (Intel Xeon).", "r²SCAN+rVV10 single point with independent-particle optics (24 atoms, 144 k-points, 1 k-point for the optics, 30 empty bands, spin-polarised): 46 s on 16 vCPUs (Intel Xeon).", "Together these used 50 vCPU-minutes."]}}